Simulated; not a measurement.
{"subject": "Segregation of W in place of Si to the coincidence interface of Si-terminated CoSi2(111) with N-terminated WC-type TaN(0001)", "series": ["Guests in place of Si at the coincidence interface of Si-terminated CoSi2(111) with N-terminated WC-type TaN(0001), in which the guest changes", "W in place of Si at the interfaces of CoSi2 (fluorite), in which the other material or the faces that meet changes"], "method": "Plane-wave PAW r²SCAN, at a cutoff of 510 eV, with no spin–orbit coupling, zero-point energy or entropy. The periodic cell has 189 sites and one guest for every 0.86 nm² of the interface, 9.9 Å from its images. Its size is fixed, and its second interface, whose atoms are held, is 15.2 Å away across the CoSi2. The learned potential PET-MAD proposed forms at the interface from 83 starts. r²SCAN relaxed 7 of those forms, mostly the likeliest to be lowest. The perfect crystal, in a cell of 96 sites, was searched likewise. Throughout, the perfect crystal included, the guest replaces one Si atom. It may prefer another sort of site, which isn't compared here. A guest beside a vacancy wasn't tried, and a large one may lie lower there. Nor was it tried on the sites of the TaN or inside that, where it may lie lower. Relaxations ran to 0.015 eV/Å, looser than the program's default, on 4 k-points with a Gaussian smearing of 0.25 eV. Each energy is a single point on 28 k-points, at a smearing of 0.15 eV, with a search for lower electronic states, extrapolated to no smearing. In those the program solves a few k-points and interpolates to the rest, which isn't its default, and the search's trials take a coarser mesh. The other cells' meshes are about as dense. The other methods are such single points on r²SCAN's lowest structures, scaled to their own volume of CoSi2: PBEsol (480 eV, lengths × 0.9993) and RPBE (480 eV, lengths × 1.0144). Neighbours are an element's atoms up to 1.25 times as far as its nearest. A segregation energy is a form's energy less that of the guest's lowest form in the perfect crystal, so a negative one means that the interface binds it. Whether the guest would dissolve or precipitate isn't tested.", "known_errors": "In our tests on 6 cases at interfaces, twice the area moved the lowest segregation energy by 0.04 eV on average (8% of the mean size, and at most 0.11 eV), and the change in the work of separation by 0.07 eV on average (8% of the mean size, and at most 0.18 eV). Harder searches on other potentials found a form over 0.05 eV lower, in the bulk or at the interface, in none of 20 random cases, and on the faces in 4 of 20. None of those tests had a compound wire or SiO2. ", "lab_check": "Too few measurements could be compared to pass or fail our segregation energies at interfaces. Against the only one, a loosely measured enthalpy at Al's interface with Al₂O₃, r²SCAN bound the guest too weakly, by 57% of the measured size.", "clean_interface": {"method": "r²SCAN", "surface_cells_of_wire_and_partner": [7, 12], "angle_between_their_shortest_lattice_vectors_deg": 10.9, "wire_strain_percent": 0, "partner_principal_strains_percent": [-2.2, -2.2], "wire_thickness_A": 15.2, "partner_thickness_A": 9.9, "wire_atoms_in_a_full_layer": 21, "wire_atoms_added_at_the_interface": 0, "wires_outer_layers": [{"atoms": 21, "spacing_from_the_partners_first_layer_A": 2.14}], "pairs_across_the_interface": {"Co-N": {"shortest_A": 2.03, "within_2.36_A": {"pairs_per_nm2": 7.0, "mean_A": 2.12}}, "Co-Ta": {"shortest_A": 3.08, "within_3.55_A": {"pairs_per_nm2": 3.5, "mean_A": 3.29}}, "Si-N": {"shortest_A": 1.7, "within_2.18_A": {"pairs_per_nm2": 14.0, "mean_A": 1.8}}, "Si-Ta": {"shortest_A": 2.53, "within_3.37_A": {"pairs_per_nm2": 12.8, "mean_A": 3.0}}}, "a_layer_of_the_wire": "It has 3 planes, over which its values are means. The outermost plane is 1.38 Å from the partner's first layer.", "work_of_parting_one_layer_within_the_wire_J_m2": 3.07, "found_by": "learned potentials' searches over translations and the number of the wire's formula units, with the lowest forms relaxed in r²SCAN. The orientation and termination were chosen, and the interface was kept sharp."}, "in_the_perfect_crystal": [{"form": "in place of Si", "r²SCAN": {"site_without_the_guest": {"neighbours": "4 Co at a mean 2.30 Å and 6 Si at a mean 2.66 Å", "Voronoi_volume_A3": 13.5}, "guest_to_neighbours_A": {"Co": [2.32, 2.32, 2.32, 2.32], "Si": [2.69, 2.69, 2.69, 2.69, 2.69, 2.69]}, "guest_Voronoi_volume_A3": 14.0, "largest_move_of_the_host_A": 0.04, "guest_Bader_charge_e": 0.88, "guest_Hirshfeld_moment_muB": 0.0}, "PBEsol": {"guest_Hirshfeld_moment_muB": 0.0}, "RPBE": {"guest_Hirshfeld_moment_muB": 0.0}}], "at_the_interface": [{"form": "in place of Si, 0.3 Å from the plane (the tightest site)", "such_places_per_nm2": 1.17, "r²SCAN": {"site_without_the_guest": {"neighbours": "3 N at a mean 1.81 Å and 2 Co at a mean 2.28 Å", "Voronoi_volume_A3": 9.5}, "guest_to_neighbours_A": {"N": [1.88, 1.95, 2.0], "Co": [2.4, 2.46, 2.74]}, "guest_Voronoi_volume_A3": 10.7, "largest_move_of_the_host_A": 0.2, "guest_Bader_charge_e": 1.67, "guest_Hirshfeld_moment_muB": 0.0, "segregation_energy_eV": -0.84}, "PBEsol": {"guest_Hirshfeld_moment_muB": 0.0}, "RPBE": {"guest_Hirshfeld_moment_muB": 0.0}}, {"form": "in place of Si, 0.3 Å from the plane", "such_places_per_nm2": 1.17, "r²SCAN": {"site_without_the_guest": {"neighbours": "3 N at a mean 1.89 Å and 3 Co at a mean 2.46 Å", "Voronoi_volume_A3": 10.0}, "guest_to_neighbours_A": {"N": [2.0, 2.03, 2.12], "Co": [2.4, 2.47, 2.49], "Si": [2.68, 2.69, 2.85, 3.24], "Ta": [2.7]}, "guest_Voronoi_volume_A3": 10.9, "largest_move_of_the_host_A": 0.19, "guest_Bader_charge_e": 1.63, "guest_Hirshfeld_moment_muB": 0.0, "segregation_energy_eV": -0.62}}, {"form": "in place of Si, 0.6 Å from the plane", "such_places_per_nm2": 1.17, "r²SCAN": {"site_without_the_guest": {"neighbours": "2 N at a mean 1.79 Å and 3 Co at a mean 2.33 Å", "Voronoi_volume_A3": 10.1}, "guest_off_that_site_A": 0.39, "guest_to_neighbours_A": {"N": [1.92, 1.94, 2.12], "Co": [2.46, 2.54, 2.55]}, "guest_Voronoi_volume_A3": 11.1, "largest_move_of_the_host_A": 0.47, "guest_Bader_charge_e": 1.65, "guest_Hirshfeld_moment_muB": 0.0, "segregation_energy_eV": -0.61}}, {"form": "in place of Si, 0.9 Å from the plane", "such_places_per_nm2": 1.17, "r²SCAN": {"site_without_the_guest": {"neighbours": "1 N at a mean 1.72 Å and 3 Co at a mean 2.30 Å", "Voronoi_volume_A3": 11.5}, "guest_off_that_site_A": 0.51, "guest_to_neighbours_A": {"N": [1.89, 2.12], "Co": [2.33, 2.38, 2.45]}, "guest_Voronoi_volume_A3": 11.6, "largest_move_of_the_host_A": 0.56, "guest_Bader_charge_e": 1.53, "guest_Hirshfeld_moment_muB": 0.0, "segregation_energy_eV": -0.46}}, {"form": "in place of Si, 2.1 Å from the plane", "such_places_per_nm2": 1.17, "r²SCAN": {"site_without_the_guest": {"neighbours": "4 Co at a mean 2.29 Å, 5 Si at a mean 2.69 Å and 3 N at a mean 3.25 Å", "Voronoi_volume_A3": 13.3}, "guest_off_that_site_A": 0.6, "guest_to_neighbours_A": {"Co": [2.32, 2.37, 2.39, 2.46], "Si": [2.55, 2.61, 2.67, 2.7, 2.73, 2.76], "N": [2.93]}, "guest_Voronoi_volume_A3": 13.6, "largest_move_of_the_host_A": 1.04, "guest_Bader_charge_e": 0.84, "guest_Hirshfeld_moment_muB": 0.0, "segregation_energy_eV": -0.06}}, {"form": "in place of Si, 0.6 Å from the plane", "such_places_per_nm2": 1.17, "r²SCAN": {"site_without_the_guest": {"neighbours": "1 N at a mean 1.71 Å and 3 Co at a mean 2.29 Å", "Voronoi_volume_A3": 11.7}, "guest_off_that_site_A": 0.98, "guest_to_neighbours_A": {"N": [1.96, 1.97], "Co": [2.38, 2.42, 2.7], "Si": [2.62, 2.77, 2.85]}, "guest_Voronoi_volume_A3": 11.5, "largest_move_of_the_host_A": 1.0, "guest_Bader_charge_e": 1.57, "guest_Hirshfeld_moment_muB": 0.0, "segregation_energy_eV": 0.04}}, {"form": "in place of Si, 2.1 Å from the plane (the roomiest site)", "such_places_per_nm2": 1.17, "r²SCAN": {"site_without_the_guest": {"neighbours": "4 Co at a mean 2.36 Å, 6 Si at a mean 2.74 Å and 3 N at a mean 3.32 Å", "Voronoi_volume_A3": 13.8}, "guest_to_neighbours_A": {"Co": [2.36, 2.4, 2.42, 2.44], "Si": [2.65, 2.68, 2.69, 2.75, 2.82, 2.85], "N": [2.74]}, "guest_Voronoi_volume_A3": 14.1, "largest_move_of_the_host_A": 0.49, "guest_Bader_charge_e": 0.86, "guest_Hirshfeld_moment_muB": 0.0, "segregation_energy_eV": 0.28}}], "lowest_form": {"segregation_energy_eV": {"r²SCAN": -0.84, "PBEsol": -0.98, "RPBE": -0.94}, "agreement": "The methods agree on the sign. In r²SCAN, PBEsol and RPBE the interface binds the guest. They span 0.14 eV, or 14% of the largest."}, "cohesion": {"method": "The cell is parted between its two materials by 13 Å of vacuum, with a dipole correction, and relaxed. The change in the work of separation is the guest's energy on the faces less that in its lowest form at the interface (Rice and Wang's measure), so a positive one strengthens it and a negative one embrittles it. This is ideal brittle parting, with no plasticity, and it matters only as far as the guest gathers there. r²SCAN relaxed 4 of the potential's forms on the faces. The two materials stay joined at the cell's second interface.", "lab_check": "This sort missed its lab check, of the sign of a guest's effect on adhesion. With the guest in the lowest form that counted on either face, r²SCAN (in some cases r²SCAN+rVV10) had the right sign in 12 of 13 cases where it lowers a measured adhesion, and in 6 of 11 where it raises one (3 of 11 before we found values on oxides' faces unsound, and stopped counting them). With the guest kept on the wire's face those were 9 of 13 and 9 of 11. Most of the measurements are loose, and a bare face can be far more reactive than a real one.", "doubts": ["Some of these results are doubtful; see the notes after them."], "with_the_guest_on_the_face_of_the_wire": {"form": "in place of Si, 2.9 Å beneath the outermost plane of the face of CoSi2", "r²SCAN": {"site_without_the_guest": {"neighbours": "4 Co at a mean 2.31 Å and 6 Si at a mean 2.65 Å", "Voronoi_volume_A3": 13.5}, "guest_to_neighbours_A": {"Co": [2.31, 2.33, 2.33, 2.34], "Si": [2.67, 2.68, 2.68, 2.71, 2.71, 2.72]}, "guest_Voronoi_volume_A3": 14.0, "largest_move_of_the_host_A": 0.1, "guest_Bader_charge_e": 0.88, "guest_Hirshfeld_moment_muB": 0.0, "change_in_work_function_eV": -0.01, "segregation_energy_eV": -0.32}, "PBEsol": {"guest_Hirshfeld_moment_muB": 0.0}, "RPBE": {"guest_Hirshfeld_moment_muB": 0.0}, "change_in_work_of_separation_eV_per_guest": {"r²SCAN": 0.51, "PBEsol": 0.68, "RPBE": 0.68}}, "with_the_guest_on_the_face_of_the_other_material": {"form": "1.1 Å beyond the outermost plane of the face of TaN, with one Si site left empty on the other face", "r²SCAN": {"site_without_the_guest": {"neighbours": "3 Co at a mean 2.27 Å and 3 Si at a mean 2.60 Å"}, "guest_to_neighbours_A": {"N": [1.85, 1.85, 1.85]}, "largest_move_of_the_host_A": 0.22, "guest_Bader_charge_e": 1.83, "guest_Hirshfeld_moment_muB": 0.63, "change_in_work_function_eV": -1.23}, "PBEsol": {"guest_Hirshfeld_moment_muB": 0.26}, "RPBE": {"guest_Hirshfeld_moment_muB": 0.46}}, "notes_on_the_results": {"doubts": ["The clean CoSi2 parts more easily within itself, so this isn't where the joint would break, and its own atoms may also gain by staying on the other face.", "So its faces are metastable, and the value of a guest that disturbs them is unsure by up to about 1.6 eV."]}}, "structure": {"about": "The lowest form at the interface, relaxed in r²SCAN, in Å, from the guest outwards. The interface is normal to z.", "cell": [[9.396, 3.255, 0.0], [-7.517, 6.51, 0.0], [-0.775, 0.227, 25.058]], "atoms": "W 0.00 0.00 0.00; N 1.52 0.47 1.00; N -1.41 1.00 0.92; N -0.39 -1.75 0.87; Co -0.04 -2.11 -1.14; Co -1.77 1.30 -1.11; Co 2.27 1.35 -0.71; Si 1.89 -0.68 -1.88; Si -1.68 -0.77 -2.05; Si 0.29 2.13 -1.76; Ta 0.18 1.52 2.35; Ta 1.15 -1.26 2.31; Ta -1.71 -0.69 2.24; N 0.54 3.15 1.12; N 2.38 -2.35 1.03; Si 2.13 -2.76 -0.62; N -3.27 -1.16 0.84; Si -3.59 0.21 -0.30; Ta 3.01 0.94 2.31; Si 0.21 -1.86 -3.47; Si -1.84 -3.51 -0.60; Ta -2.65 2.02 2.25; Si 1.73 3.68 -0.09; N 1.43 0.39 3.79; Si -1.67 1.44 -3.43; N -1.39 0.94 3.76; Ta -0.71 -3.39 2.25; Si -1.89 3.61 -0.70; Co -3.46 -1.96 -1.20; N -0.43 -1.77 3.74; Si 4.11 -0.01 -0.66; N 3.15 2.56 0.99; Si 2.18 1.47 -3.33; N 4.26 -0.18 1.03; N -2.27 3.68 0.99; N -4.24 1.37 0.90; Co -1.60 -0.68 -4.28; Si 0.19 -4.16 -2.03; Co 0.15 4.33 -1.69; Co 3.83 -1.90 -1.84; Co 2.13 -0.69 -4.11; Si -3.61 2.33 -1.88; Co 0.27 2.55 -4.02; Ta 2.06 3.63 2.44; Ta -0.74 4.21 2.31; Ta 3.95 -1.80 2.28; N 0.49 3.11 3.84; Si 0.28 0.41 -4.99; N 2.38 -2.34 3.76; Ta -4.56 -0.19 2.28; N -3.26 -1.23 3.74; Si -3.48 -1.81 -3.51; Ta 0.18 1.48 5.23; Ta 1.13 -1.24 5.20; Ta -1.70 -0.69 5.17; N 3.32 2.54 3.82; N 4.27 -0.16 3.76; N -2.32 3.64 3.76; Si -5.39 -0.78 -1.82; Co -5.50 1.51 -0.82; N -4.21 1.46 3.75; Co 0.34 -3.97 -4.31; Si 4.13 -1.69 -3.94; Co -3.54 2.61 -4.13; Si -1.53 -2.81 -5.13; Ta 3.00 0.92 5.21; Si -3.51 0.41 -4.98; Ta -2.64 2.02 5.20; Si 2.13 -2.84 -5.08; Ta -0.75 -3.40 5.18; Ta 5.84 0.42 2.26; Si 5.85 -0.82 -2.21; Si -1.57 3.58 -5.06; Ta -5.46 2.51 2.26; Si 4.00 0.47 -5.07; Si -5.41 1.44 -3.37; Si 2.16 3.60 -5.01; Ta 2.07 3.64 5.25; Ta -0.77 4.19 5.22; Ta 3.94 -1.79 5.21; Si -1.59 -0.67 -6.58; N 1.43 0.38 6.65; Co -5.39 -0.69 -4.12; N -1.37 0.95 6.63; N -0.44 -1.78 6.59; Ta -4.51 -0.15 5.21; Si 2.16 -0.66 -6.51; Si 0.30 2.56 -6.47; N 7.11 -0.66 1.01; Co 0.31 0.42 -7.28; N -7.05 1.84 0.95; N 0.49 3.12 6.67; N 2.36 -2.33 6.66; N -3.26 -1.24 6.61; Co 5.96 -0.63 -4.49; Si 0.31 -3.91 -6.61; Ta 5.82 0.39 5.18; Si -3.47 2.59 -6.52; N 3.33 2.55 6.65; N 4.25 -0.17 6.63; N -2.33 3.66 6.67; Ta -5.45 2.55 5.21; N -4.20 1.46 6.66; N 7.09 -0.68 3.75; Co -3.49 0.42 -7.26; Co -1.54 -2.83 -7.41; Co 2.20 -2.80 -7.35; N -7.00 2.03 3.79; Ta -1.67 -0.66 8.03; Ta 0.23 1.50 8.15; Ta 1.09 -1.24 8.13; Si 0.32 -1.72 -8.15; Co -1.57 3.64 -7.33; Si -1.58 1.47 -8.05; Co 4.04 0.41 -7.34; Co 2.15 3.65 -7.28; Si -5.36 -0.68 -6.51; Si 2.18 1.50 -8.09; Ta 3.00 0.92 8.07; Ta -0.75 -3.44 8.04; Ta -2.63 2.03 8.14; Si 7.80 -1.70 -3.79; Si -3.47 -1.75 -8.08; Si 5.96 -0.66 -6.72; Ta 2.08 3.62 8.15; Ta 3.90 -1.78 8.15; Ta -0.75 4.24 8.16; Si 4.08 -1.76 -8.17; Ta -4.49 -0.20 8.15; N -0.53 -1.82 9.31; N -1.33 0.92 9.36; N 1.50 0.38 9.47; Si 0.35 0.43 -9.60; N 7.07 -0.68 6.62; Si -5.36 1.50 -8.04; N -7.01 2.01 6.64; Ta 5.78 0.40 8.09; N 2.30 -2.39 9.40; N -3.11 -1.24 9.47; N 0.49 3.16 9.55; Ta -5.47 2.51 8.15; Si -3.45 0.37 -9.55; Si -1.55 -2.81 -9.68; Si 2.17 -2.78 -9.63; N -2.34 3.66 9.40; N 3.34 2.48 9.52; N -4.18 1.44 9.40; N 4.25 -0.12 9.50; Si -1.52 3.70 -9.62; N -2.34 -3.83 9.42; Si 4.07 0.39 -9.63; Si 2.16 3.67 -9.59; Co -1.53 1.48 -10.35; Co 0.32 -1.70 -10.49; Si -1.91 -2.34 10.29; Co 2.22 1.51 -10.39; Si -0.70 0.74 10.95; Si 3.16 0.85 10.58; Co -3.47 -1.76 -10.38; Si -1.59 -0.67 -11.20; Si 1.69 -2.48 11.01; Si 7.83 -1.76 -8.14; Si 0.35 2.62 -11.14; Co 4.10 -1.76 -10.56; Si 2.18 -0.60 -11.26; Co 1.34 -0.17 11.41; Si 1.53 4.04 10.73; Si -3.46 2.51 -10.80; Co -5.37 1.50 -10.31; Co -2.59 -0.51 11.54; Si 0.34 -3.88 -11.22; Si -4.19 1.07 11.06; Si -2.32 3.92 11.09; Co -0.34 2.86 11.65; N -7.13 2.00 9.50; Co -0.24 -3.61 11.55; Si -0.47 -1.43 12.28; Si -5.32 -0.63 -11.16; Co 5.19 -0.28 11.36; Si 1.51 1.88 12.43; Si 3.32 -1.17 12.27; Si -2.27 1.77 12.45; Si 6.01 -0.64 -11.27; Co -6.02 -0.36 11.50; Co 7.85 -1.71 -10.47; Co -4.12 3.08 12.16; Si -4.31 -1.53 12.47; Si -6.03 1.78 12.47; Si 7.13 -1.39 12.29"}, "run_times": ["relaxations with the learned potential PET-MAD, which propose the guest's sites, 3 runs (96 to 189 atoms): 76 to 939 s each on 16 vCPUs (AMD EPYC, Intel Xeon).", "r²SCAN relaxation, 16 runs (96 to 189 atoms): 70 to 1,311 s each on 8 vCPUs (AMD EPYC, AMD EPYC 9755, Intel Xeon).", "r²SCAN single point, with a search for lower electronic states, in the DFT code, 2 runs (96 atoms): 477 to 638 s each on 8 vCPUs (AMD EPYC).", "PBEsol stresses of the perfect crystal, for its lattice, in the DFT code (3 atoms): 6 s on 16 vCPUs (AMD EPYC).", "PBEsol single point, with a search for lower electronic states, in the DFT code, 2 runs (96 atoms): 275 to 403 s each on 8 vCPUs (AMD EPYC, Intel Xeon).", "RPBE stresses of the perfect crystal, for its lattice, in the DFT code (3 atoms): 6 s on 16 vCPUs (AMD EPYC).", "RPBE single point, with a search for lower electronic states, in the DFT code, 2 runs (96 atoms): 225 to 232 s each on 8 vCPUs (AMD EPYC).", "r²SCAN single point, with a search for lower electronic states, in the DFT code, 8 runs (189 atoms): 1,405 to 3,521 s each on 16 vCPUs (AMD EPYC, Intel Xeon).", "PBEsol single point, with a search for lower electronic states, in the DFT code (189 atoms): 706 s on 16 vCPUs (Intel Xeon).", "PBEsol single point, with a search for lower electronic states, in the DFT code, 2 runs (189 atoms): 30 to 63 s each on one H200.", "RPBE single point, with a search for lower electronic states, in the DFT code (189 atoms): 530 s on 16 vCPUs (AMD EPYC).", "RPBE single point, with a search for lower electronic states, in the DFT code, 2 runs (189 atoms): 41 to 115 s each on one H200.", "r²SCAN relaxation (189 atoms): 17 s on one H200.", "r²SCAN relaxation, 4 runs (189 atoms): 317 to 430 s each on 16 vCPUs (AMD EPYC, Intel Xeon).", "r²SCAN relaxation, 2 runs (189 atoms): 28 to 44 s each on one H100.", "r²SCAN single point, with a search for lower electronic states, in the DFT code (189 atoms): 285 s on one H200.", "r²SCAN single point, with a search for lower electronic states, in the DFT code, 3 runs (189 atoms): 164 to 288 s each on one H100.", "PBEsol single point, with a search for lower electronic states, in the DFT code, 2 runs (189 atoms): 65 to 70 s each on one H100.", "RPBE single point, with a search for lower electronic states, in the DFT code, 2 runs (189 atoms): 50 to 101 s each on one H100."]}